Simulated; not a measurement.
{"formula": "Ba5TeSe4", "space_group": "Immm", "property": "Seebeck coefficient against doping and temperature", "of": {"carriers": "electrons"}, "method": {"name": "Boltzmann equation at a constant relaxation time, on r²SCAN's bands with spin–orbit coupling and without rVV10", "program": "The DFT code and BoltzTraP2 26.3.1", "known_error": "In our only tests with gaps over 1 eV in r²SCAN, on three oxides and TiCoSb, whose gaps reach 2.2 eV, it fell short of all 14 measured coefficients, typically by a third. Our checks add no k-points between the lines that a note describes, so a value can occasionally be off by several times what they show, above all where many bands cross near an edge, as in a supercell."}, "notes": ["Each mass is that of one parabolic band with as many electrons and the same conductivity or Seebeck coefficient.", "The values without an axis are for grains of all orientations side by side.", "While one sign of carrier conducts, the coefficient depends on how the relaxation time changes with energy, and not on its length. The second set of values has scattering in proportion to the density of states, which in doped crystals missed measurements by more, nearly always falling short, and sometimes had the wrong sign.", "The highest power factor is sought among the dopings of 10¹⁷ to 10²¹ per cm³ that give the coefficient the carriers' own sign, and leave the Fermi level within 0.5 eV of the gap.", "Doping only moves the Fermi level in the static crystal's bands, which is crude at 10²¹ per cm³. Phonon drag and polarons are left out, and whether the crystal can be so doped or so heated isn't calculated.", "The remaining notes are on the crystal's structure and ground state.", "The gap in r²SCAN+rVV10 is typically 20 to 30% too narrow, by our tests.", "With spin–orbit coupling a gap in r²SCAN+rVV10 is usually too narrow, so it needn't be nearer the real one than the gap without."], "structure": {"cell": {"a": 4.723, "b": 6.708, "c": 23.667}, "sites": [["Ba", "2a", 0, 0, 0], ["Ba", "4i", 0, 0, 0.1987], ["Ba", "4i", 0, 0, 0.3934], ["Te", "2d", 0.5, 0, 0.5], ["Se", "4j", 0.5, 0, 0.1009], ["Se", "4j", 0.5, 0, 0.2971]], "relaxed_in": "r²SCAN+rVV10", "starting_structure": "a calculated one from the Alexandria database"}, "values": {"net_doping_per_cm3": [1e+18, 1e+19, 1e+20, 1e+21], "seebeck_coefficient_microvolt_per_K": {"300 K": [-495, -299, -123, -33], "600 K": [-585, -388, -199, -63], "900 K": [-640, -442, -249, -89]}, "seebeck_coefficient_with_scattering_by_density_of_states_microvolt_per_K": {"300 K": [-450, -257, -94, -20], "600 K": [-540, -343, -158, -39], "900 K": [-592, -394, -203, -58]}, "seebeck_coefficient_by_axis_microvolt_per_K": {"a": {"300 K": [-501, -305, -125, -32], "600 K": [-587, -389, -198, -62], "900 K": [-638, -441, -247, -89]}, "b": {"300 K": [-493, -298, -121, -32], "600 K": [-582, -384, -195, -62], "900 K": [-636, -438, -245, -90]}, "c": {"300 K": [-490, -294, -121, -35], "600 K": [-588, -391, -205, -64], "900 K": [-645, -448, -255, -89]}}, "conductivity_over_relaxation_time_1e18_per_ohm_m_s": {"300 K": [0.064, 0.64, 6.1, 59], "600 K": [0.062, 0.61, 6.1, 58], "900 K": [0.06, 0.6, 6.0, 57]}, "conductivity_over_relaxation_time_by_axis_1e18_per_ohm_m_s": {"a": {"300 K": [0.065, 0.65, 6.5, 59], "600 K": [0.064, 0.64, 6.4, 59], "900 K": [0.063, 0.63, 6.2, 58]}, "b": {"300 K": [0.072, 0.72, 6.9, 61], "600 K": [0.068, 0.68, 6.7, 61], "900 K": [0.066, 0.66, 6.5, 60]}, "c": {"300 K": [0.055, 0.55, 5.0, 56], "600 K": [0.052, 0.52, 5.1, 55], "900 K": [0.052, 0.52, 5.2, 53]}}, "undoped_seebeck_coefficient_microvolt_per_K": {"900 K": -596}, "undoped_seebeck_coefficient_with_scattering_by_density_of_states_microvolt_per_K": {"900 K": -831}, "undoped_seebeck_coefficient_by_axis_microvolt_per_K": {"a": {"900 K": -668}, "b": {"900 K": -316}, "c": {"900 K": -988}}, "undoped_conductivity_over_relaxation_time_1e18_per_ohm_m_s": {"900 K": 4.2e-05}, "undoped_conductivity_over_relaxation_time_by_axis_1e18_per_ohm_m_s": {"a": {"900 K": 4.2e-05}, "b": {"900 K": 5.3e-05}, "c": {"900 K": 3e-05}}, "undoped_carriers_of_each_sign_per_cm3": {"900 K": 510000000000000.0}, "fermi_level_above_the_conduction_band_bottom_eV": {"300 K": [-0.08, -0.02, 0.07, 0.34], "600 K": [-0.22, -0.1, 0.04, 0.33], "900 K": [-0.38, -0.2, -0.01, 0.32]}, "conductivity_mass_in_electron_masses": {"300 K": [0.44, 0.44, 0.46, 0.48], "600 K": [0.46, 0.46, 0.47, 0.48], "900 K": [0.47, 0.47, 0.47, 0.49]}, "seebeck_mass_in_electron_masses": {"300 K": [1.0, 1.0, 1.0, 1.1], "600 K": [1.0, 1.0, 1.0, 1.1], "900 K": [1.0, 1.0, 1.0, 1.1]}, "highest_power_factor_over_relaxation_time_1e10_W_per_m_K2_s": {"300 K": 9.3, "600 K": 27, "900 K": 50}, "doping_at_that_power_factor_per_cm3": {"300 K": 8e+19, "600 K": 3e+20, "900 K": 5e+20}, "seebeck_coefficient_at_that_power_factor_microvolt_per_K": {"300 K": -138, "600 K": -120, "900 K": -133}, "gap_of_these_bands_eV": 1.98}, "ground_state": {"method": "r²SCAN+rVV10", "program": "dft", "energy_above_hull_meV_per_atom": 14, "magnetic_order": "none"}, "notes_on_the_results": {"notes": ["The bands have a gap of 1.98 eV, against a gap of 2.16 eV without spin–orbit coupling.", "Within 0.3 eV of their bottom, the conduction bands have minima at the zone-boundary point k = (0.5, 0, 0.5) (2 valleys), at the zone-boundary point k = (0, 0, 1) (one valley, 0.01 eV higher) and at a point near k = (0.44, 0, 0.01) (2 valleys, 0.12 eV higher). Here k is in the reciprocal axes of the conventional cell. Valleys with a barrier of under 15 meV between them count as one. Where two bands cross, the interpolation can make the crossing look like a valley.", "The sums count the calculated bands' states within 1.2 eV of the band edges, with BoltzTraP2's limit on the Fermi function's argument (fd._FD_XMAX) set to 60. For the second set, our script finds the mean squared velocity at each energy in bins of 0.005 meV, on up to eight randomly shifted k-meshes.", "BoltzTraP2 interpolated the bands from 705 k-points that symmetry leaves distinct, and misses further points near the edges by about 1 meV. The crystal's lattice planes lie up to 11.8 Å apart, so each k-point near a band edge was put on a line of 16 across the zone, at right angles to those planes. As a check, the sums were repeated with lines of half as many, and with a Fourier series that is smoother from one line to the next, each time with other random shifts. That changes the given tables of Seebeck coefficients and conductivities by 1% or less, with a coefficient's size taken as at least 86 μV/K and at most 500.", "The undoped values hang on the gap, and the coefficient above all on the assumption that electrons and holes have the same relaxation time. At 900 K they hold only for a perfect crystal, since a real one's defects can outnumber so few carriers. At 300 and 600 K so few carriers cross the gap that they aren't given."]}, "run_times": {"this_property": ["r²SCAN single point, 2 runs (10 atoms): 10 s (25 k-points) and 22 s (120 k-points) on 4 vCPUs (AMD EPYC).", "r²SCAN single point with band energies, 2 runs (10 atoms, 25 k-points): 12 s (bands at 13 k-points) and 29 s (bands at 59 k-points) on 4 vCPUs (AMD EPYC).", "r²SCAN+SOC single point with band energies, 3 runs (10 atoms, 25 k-points): from 20 s (bands at 32 k-points) to 47 s (bands at 102 k-points) on 16 vCPUs (AMD EPYC), summing to 1.9 min.", "r²SCAN+SOC single point with band energies, 2 runs (10 atoms, 25 k-points): 3.2 min (bands at 249 k-points) and 6.0 min (bands at 250 k-points) on 16 vCPUs (Intel Xeon).", "BoltzTraP2, band interpolation and Boltzmann transport, 3 runs (10 atoms, 15 bands): from 14 s (375 irreducible k-points) to 21 s (705 irreducible k-points) on 4 vCPUs (AMD EPYC), summing to 52 s.", "BoltzTraP2, band interpolation and search for valleys (10 atoms, 15 bands, 212 irreducible k-points): 2 s on 4 vCPUs (Intel Xeon).", "Together these used 3.1 vCPU-hours."]}}